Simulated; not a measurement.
{"formula": "LiTaO3", "space_group": "R-3c", "property": "effective masses", "method": {"name": "r²SCAN without spin–orbit coupling or phonons, as the bare bands' conductivity masses, averaged over each edge's carriers at 300 K", "program": "The DFT code and BoltzTraP2 26.3.1", "known_error": "In our tests against HSE06 with spin–orbit coupling, r²SCAN's mean masses were 8% off for the electrons of 12 semiconductors and 13% off for the holes of nine, which were mostly too light."}, "notes": ["A carrier's mass is the harmonic mean over directions.", "The distance to the next band is the least at one k-point, among the states within 0.1 eV of the edge.", "Spin–orbit coupling on its heavy atoms can change the masses markedly.", "Coordinates of k are in the reciprocal axes of the conventional cell.", "The remaining notes are on the crystal's structure and ground state.", "In a wide-gap oxide of Ti, V, Nb, Ta, Mo or W, the gap in r²SCAN is typically 0 to 15% below the measured edge of absorption, by our tests."], "caution": "Some of these results are doubtful; see the notes after them.", "structure": {"cell": {"a": 5.181, "c": 13.685}, "sites": [["Li", "6a", 0, 0, 0.25], ["Ta", "6b", 0, 0, 0], ["O", "18e", 0.379, 0, 0.25]], "relaxed_in": "r²SCAN", "starting_structure": "a calculated one from the Open Quantum Materials Database"}, "values": {"electron_mass_mₑ": 0.68, "electron_masses_by_direction_mₑ": {"in the ab plane": 0.8, "along c": 0.52}, "electron_density_of_states_mass_mₑ": 2.7, "effective_density_of_conduction_states_at_300_K_per_cm3": 1.1e+20, "conduction_bottom_at": "zone-boundary point k = (0, 0.5, 1)", "distance_to_the_next_conduction_band_eV": 0.0, "hole_mass_mₑ": 2.6, "hole_masses_by_direction_mₑ": {"in the ab plane": 2.9, "along c": 2.1}, "hole_density_of_states_mass_mₑ": 8.0, "effective_density_of_valence_states_at_300_K_per_cm3": 5.7e+20, "valence_top_at": "near k = (0.15, 0.15, 0)", "distance_to_the_next_valence_band_eV": 0.0}, "ground_state": {"method": "r²SCAN", "program": "dft", "energy_above_hull_meV_per_atom": 17, "magnetic_order": "none"}, "notes_on_the_results": {"notes": ["HSE06 puts the valence top at Γ, so the holes' masses may differ from these.", "With spin–orbit coupling the conduction bottom is at Γ, so the electrons' masses may differ from these.", "The remaining notes are on the crystal's structure and ground state.", "The crystal lies 17 meV per atom above another structure of this formula, a measured one (COD 2101846) in space group R3c."]}, "run_times": {"this_property": ["r²SCAN single point with band energies, 3 runs (10 atoms, 108 k-points): from 5 s (bands at 1 k-point) to 10 s (bands at 133 k-points) on 4 vCPUs (AMD EPYC), summing to 22 s.", "r²SCAN single point with band energies, 4 runs (10 atoms, 108 k-points): from 6 s (bands at 283 k-points) to 7 s (bands at 320 k-points) on 16 vCPUs (AMD EPYC), summing to 26 s.", "BoltzTraP2, band interpolation and Boltzmann transport (10 atoms, 10 bands, 701 irreducible k-points): 43 s on 4 vCPUs (Intel Xeon).", "Together these used 11 vCPU-minutes."]}}